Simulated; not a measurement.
{"formula": "MgGaAlTe2Se2", "space_group": "P1", "property": "piezoelectric response", "method": {"name": "r²SCAN+rVV10, from the Berry phases and stresses of strained cells, the Born charges and the vibrations at Γ, at 0 K, with the response to a field in r²SCAN", "program": "dft", "known_error": "In our tests of r²SCAN on three crystals like wurtzite, d₃₃ was 2 to 20% from the measured one, and a soft crystal's coefficients, or those whose electrons' and atoms' parts largely cancel, can be much further off."}, "notes": ["The coefficients are the independent ones of one domain, in Voigt's notation, with x along a and y in the plane of a and b. e is for a held strain, and d for a free crystal. Both change sign in the inverted crystal.", "The values leave out spin–orbit coupling.", "The remaining notes are on the crystal's structure and ground state.", "The gap in r²SCAN+rVV10 is typically 20 to 30% too narrow, by our tests."], "caution": "Some of these results are doubtful; see the notes after them.", "values": {"largest_longitudinal_e_C_per_m2": 0.2, "largest_longitudinal_d_pC_per_N": 3.6, "largest_shear_d_pC_per_N": 7.3, "size_of_hydrostatic_d_pC_per_N": 0.5, "largest_longitudinal_g_mV_m_per_N": 45.1, "largest_thickness_coupling_k2_percent": 0.7, "largest_shear_thickness_coupling_k2_percent": 1.3, "largest_clamped_film_e31f_C_per_m2": 0.16, "largest_harvesting_figure_GPa": 0.3, "e_C_per_m2": {"e11": -0.04, "e12": -0.01, "e13": -0.05, "e14": 0.1, "e15": 0.02, "e16": -0.01, "e21": 0.02, "e22": -0.03, "e23": 0.01, "e24": -0.01, "e25": 0.1, "e26": -0.01, "e31": 0.02, "e32": -0.02, "e33": 0.01, "e34": -0.05, "e35": -0.03, "e36": 0.15}, "d_pC_per_N": {"d11": -0.8, "d12": 1.0, "d13": -0.7, "d14": 3.6, "d15": 0.6, "d16": -0.6, "d21": 1.0, "d22": -1.6, "d23": 0.5, "d24": -0.7, "d25": 3.6, "d26": -0.3, "d31": 1.1, "d32": -1.2, "d33": 0.0, "d34": -2.2, "d35": -0.8, "d36": 6.8}}, "structure": {"cell": {"a": 5.929, "b": 5.993, "c": 6.935, "alpha": 114.31, "beta": 114.51, "gamma": 90.22}, "sites": [["Mg", "1a", 0, 0, 0], ["Ga", "1a", 0.5007, 0.4612, 0.0058], ["Al", "1a", 0.7255, 0.2263, 0.5034], ["Te", "1a", 0.1303, 0.5826, 0.7235], ["Te", "1a", 0.8858, 0.8428, 0.2822], ["Se", "1a", 0.3891, 0.3687, 0.2694], ["Se", "1a", 0.5996, 0.1052, 0.7407]], "relaxed_in": "r²SCAN+rVV10", "starting_structure": "a calculated one from the Open Quantum Materials Database"}, "ground_state": {"method": "r²SCAN+rVV10", "program": "dft", "energy_above_hull_meV_per_atom": 45, "magnetic_order": "none"}, "notes_on_the_results": {"notes": ["Elastic constants, with the atoms free and no field: C₁₁ = 50.8, C₁₂ = 22.9, C₁₃ = 31.4, C₂₂ = 51.3, C₂₃ = 30.5, C₃₃ = 51.1, C₄₄ = 29.9, C₅₅ = 29.7 and C₆₆ = 23.3 GPa, among others.", "The longitudinal e is largest in size along (x, y, z) = (−0.59, −0.52, 0.61), at +0.20 C/m². Of that, −0.52 comes from the electrons with the atoms held, and +0.72 from the atoms' shifts.", "A plate's most nearly longitudinal thickness vibration has a coupling k² of up to 0.7%, with the plate's normal along (x, y, z) = (−0.64, −0.50, 0.58). Along it, the static permittivity with the cell held is 8.8, and the stiffness against stretching is 76 GPa. A shear thickness vibration's k² is up to 1.3%, with the normal along (x, y, z) = (−0.67, 0.17, 0.73). Its motion is along (x, y, z) = (0.06, 0.99, −0.13), with an e of 0.16 C/m² in size and a stiffness at zero field of 23.5 GPa. The static permittivity along that normal is 9.0.", "In a film that its substrate holds in the plane, the transverse coefficient e₃₁,f, which is the charge on its faces for a stretch in the plane, is up to 0.16 C/m² in size, with the film's normal along (x, y, z) = (−0.02, 0.00, 1.00). With that normal, e₃₁,f is −0.16 C/m² for a stretch along (x, y, z) = (−0.65, 0.76, −0.01), against +0.15 for one across that. Of the −0.16, +0.46 comes from the electrons with the atoms held, and −0.62 from the atoms' shifts. The harvesting figure e₃₁,f²/ε is up to 0.30 GPa, with the normal along (x, y, z) = (−0.03, 0.00, 1.00), where the film's relative permittivity is 9.3.", "In size, the largest longitudinal d is 3.6 pC/N, along (x, y, z) = (−0.40, 0.75, 0.54). The largest voltage coefficient g of a plate with electrodes on its faces, which is d over the free crystal's permittivity, both along its normal, is 45.1 mV m/N, along (x, y, z) = (−0.62, −0.50, 0.60). The largest shear coefficient of any cut is 7.3 pC/N in size, with the field along (x, y, z) = (−0.65, 0.17, 0.74), and the shear in a plane that contains the field. The hydrostatic coefficient, which is the polarisation that an equal pressure on all sides gives, is 0.5 pC/N in size.", "The electrons' and the atoms' parts largely cancel, so e and the figures that follow from it are rough."]}, "run_times": {"this_property": ["r²SCAN+rVV10 finite-difference Γ-point phonons with their ground state (7 atoms, 96 k-points): 96 s on 16 vCPUs (AMD EPYC).", "r²SCAN DFPT permittivity and Born charges with their ground state (7 atoms, 96 k-points, further k-points of its own for the field's response): 27 s on 16 vCPUs (AMD EPYC).", "r²SCAN+rVV10 single point with Berry-phase polarisation, 13 runs (7 atoms, 100 k-points): 23 to 49 s each on 4 vCPUs, summing to 7.4 min.", "Together these used 63 vCPU-minutes."]}}